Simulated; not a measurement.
{"material": "amorphous Al₅₄B₂₆Si₂₀ oxynitride with 50% N", "nominal_atomic_percent": {"Al": 23.68, "B": 11.4, "N": 28.07, "O": 28.07, "Si": 8.77}, "how_its_cells_were_made": "The learned potential PET-MAD-S 1.6 cooled 6 melts of about 101 atoms (starting temperature 3800 to 4300 K) at 110 to 120 K/ps, with its pressure corrected to DFT's, to 45% of their starting temperature, and then to 300 K in a few ps. VASP, in r²SCAN+rVV10 without spin, then relaxed each glass's atoms and volume at 0 K. Springs kept the hot anions from pairing. So fast a quench leaves more disorder than a real glass has, and the composition may really crystallise or unmix.", "caution": "Some of these results are doubtful; see the notes after them.", "cell": "Number 2 of 6. One cell's values scatter about the glass's.", "atoms_in_the_cell": {"Al": 24, "B": 12, "N": 28, "O": 28, "Si": 8}, "structure": {"method": "A learned potential's quench, last relaxed in r²SCAN+rVV10 by our DFT code.", "cubic_cell_side_angstrom": 10.334, "positions_angstrom": {"Al": [[4.59, 2.7, 8.0], [6.58, 4.93, 8.39], [7.62, 8.59, 1.18], [9.47, 6.97, 3.29], [10.03, 8.96, 5.96], [5.52, 10.15, 3.53], [1.05, 2.24, 3.69], [3.59, 5.14, 2.96], [6.43, 7.02, 3.06], [0.18, 4.84, 1.52], [7.04, 2.25, 3.19], [0.47, 2.89, 6.9], [4.97, 3.43, 0.49], [3.81, 0.38, 9.76], [8.8, 6.91, 8.38], [7.92, 6.08, 5.79], [2.27, 10.27, 3.99], [1.22, 7.25, 7.97], [7.62, 8.99, 4.63], [6.15, 0.73, 6.5], [6.02, 6.55, 10.27], [3.8, 8.19, 1.61], [6.39, 1.29, 0.33], [1.29, 10.2, 1.24]], "B": [[5.56, 4.71, 4.59], [3.5, 8.01, 9.35], [8.29, 6.25, 0.86], [9.11, 2.91, 9.13], [7.41, 9.93, 9.03], [0.34, 4.83, 9.18], [6.75, 3.39, 6.25], [1.64, 7.21, 1.98], [2.45, 4.29, 0.55], [3.96, 0.27, 1.92], [1.78, 7.87, 5.53], [9.55, 9.97, 10.25]], "N": [[6.62, 4.64, 5.49], [6.27, 4.68, 10.19], [4.08, 8.87, 10.16], [2.92, 7.0, 8.68], [3.52, 4.14, 1.36], [8.08, 2.41, 9.83], [7.33, 2.12, 5.97], [9.37, 8.7, 4.02], [6.51, 2.76, 1.5], [0.52, 0.12, 9.97], [8.81, 4.9, 0.76], [7.79, 7.14, 10.07], [9.13, 9.65, 1.29], [1.58, 9.1, 5.16], [0.08, 6.18, 8.82], [8.0, 6.88, 2.13], [1.52, 6.74, 6.2], [2.71, 1.71, 4.27], [4.89, 1.89, 9.66], [9.97, 2.64, 5.19], [4.56, 1.73, 6.46], [10.04, 3.63, 8.49], [8.26, 0.85, 3.61], [1.27, 4.49, 10.32], [3.78, 9.62, 2.98], [0.75, 0.48, 2.92], [0.32, 3.66, 2.87], [0.48, 6.52, 2.18]], "O": [[6.18, 3.49, 7.57], [7.99, 3.64, 3.51], [2.95, 0.65, 1.04], [2.98, 6.71, 2.19], [6.81, 9.91, 10.32], [1.86, 8.51, 1.48], [6.67, 8.93, 2.88], [8.76, 9.69, 9.09], [5.41, 6.35, 8.51], [7.09, 7.26, 4.75], [5.28, 5.7, 3.58], [5.4, 7.25, 1.44], [5.47, 1.57, 3.91], [0.63, 1.24, 7.36], [9.31, 5.56, 4.6], [2.42, 5.18, 4.21], [6.15, 9.81, 5.22], [3.83, 4.23, 8.66], [2.73, 0.22, 8.45], [4.53, 3.77, 4.41], [1.74, 4.02, 6.55], [3.83, 5.6, 6.47], [7.9, 5.62, 7.55], [6.66, 10.23, 7.97], [8.95, 7.63, 6.67], [5.25, 0.53, 1.66], [0.69, 8.95, 7.69], [8.94, 0.01, 6.0]], "Si": [[8.69, 1.44, 5.23], [3.93, 5.75, 8.07], [9.48, 10.11, 2.94], [9.47, 3.95, 4.03], [1.13, 0.11, 8.36], [4.2, 2.19, 4.88], [7.59, 3.75, 0.55], [2.34, 5.28, 5.78]]}}, "density": {"method": "The volume that VASP's r²SCAN+rVV10 gave after the learned potential's quench.", "known_error": "It was 4% from the measured density (root mean square) in 45 oxide glasses and dense films.", "g_per_cm3": 2.77}, "thermal_conductivity": {"method": "Calculated by the harmonic theory of Allen and Feldman, in r²SCAN+rVV10 without spin, by our plane-wave PAW DFT code. That relaxed the cell's atoms again at its volume, to 0.003 eV/Å, and found its force constants by perturbation theory, at 500 eV and Γ. They were interpolated to 4×4×4 wavevectors, with the long-ranged forces of the Born charges. A mode's diffusivity sums its couplings to the others by the heat flux, and we gave that sum's delta function a Gaussian's standard deviation of 1.7 meV, which is four spacings of the lower half of the modes. The modes have Bose–Einstein statistics, and the structure is frozen at every temperature. Anharmonicity, the long free paths of sound waves, any electrons' heat and a film's interfaces are left out.", "known_error": "It usually reads low, and it failed its check on films. For about 55 bulk oxide glasses at room temperature, it gave a median 0.8 of the measured value, and 0.65 to 1.1 for eight in ten. About a quarter of those were measured as diffusivities, which we multiplied by our own heat capacities. For 19 oxide and nitride films the median was 0.8 too, but that range was 0.5 to 1.6, and it predicted the changes between one laboratory's films no better than assuming none. In–Zn and In–Ga–Zn oxides read 0.45 to 0.75, and no oxide of Hf or Zr could be checked. Other temperatures are nearly unchecked, and the cold values can be much lower still, as Si₃N₄'s was at 100 K.", "at_300_k_w_per_m_k": 1.2, "along_x_y_and_z_at_300_k_w_per_m_k": [1.19, 1.21, 1.2], "by_temperature_w_per_m_k": {"100 K": 0.476, "150 K": 0.745, "200 K": 0.946, "250 K": 1.09, "300 K": 1.2, "400 K": 1.34, "500 K": 1.42, "600 K": 1.47}}, "dielectric_response": {"method": "Perturbation theory in r²SCAN+rVV10 by our DFT code, on a shifted 2×2×2 mesh, with the ions' part from the harmonic modes at Γ. One soft mode can dominate that part in a cell.", "known_error": "These weren't themselves checked against measurements. In 356 oxide cells both constants were a median 2% above those of a method in VASP, whose static constant erred by about 25% against measured oxides. That one was 1.6 to 1.8 times too high for five of nine films with much La or Zr, and only 0.4 to 0.6 of the four highest measured constants, those of Nb₂O₅, SrTa₂O₆, LaLuO₃ and a bismuth borate.", "electronic_dielectric_constant": 3.26, "static_dielectric_constant": 7.82, "mean_born_charges_e": {"Al": 2.78, "B": 1.95, "N": -2.19, "O": -1.92, "Si": 3.12}}, "notes_on_the_results": {"caution": ["In this cell, as last relaxed in r²SCAN+rVV10 by our DFT code, boron has only two neighbours within 2 Å at 4 of 12 sites. The learned potential's fast quench often leaves such atoms, which a real glass needn't have. In r²SCAN+rVV10, cells with them typically have a harmonic mode at 1,800 to 2,100 cm⁻¹, which cells without them lack."]}, "run_times": ["r²SCAN+rVV10 relaxation, perturbation theory with a field and Allen–Feldman sums in our DFT code (100 atoms): 344 s on 16 vCPUs (AMD EPYC)."]}